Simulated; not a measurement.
{"formula": "In2GeSe", "space_group": "I-42d", "property": "phonon spectrum", "method": {"name": "harmonic phonons by finite displacements in r²SCAN+rVV10", "program": "The DFT code for the forces and phonopy 4.13 for the dynamical matrices, with our own scripts for the force constants, their interpolation and the sums", "known_error": "In our tests of r²SCAN on insulators without moments, the highest optical frequency at Γ, without any longitudinal shift, was typically 1.3% from the measured one (91 crystals) and the entropy at 298 K 1.2% (62), with nine in ten within about 6 and 4%, but one soft polar mode was 30% too low. Those tests had phonopy's usual interpolation, and not this one, which hasn't been tested against measurement. It's least sure for the softest sound waves, which it can make too stiff or too soft, and so for the displacements, above all in layers, chains or molecules."}, "notes": ["The force constants are from frozen waves at 4 distinct wavevectors, on a superlattice that is at least 12 Å across.", "The band gap in r²SCAN+rVV10 is too small for Born charges, so the LO–TO splitting is left out near Γ, and the top of each band of modes may be too low. So may the highest frequency, and any gap between the bands may be too wide or not be real.", "The sums over the modes are given whether or not the crystal survives to each temperature, and leave out anharmonicity and thermal expansion.", "An instability between the calculated wavevectors could be missed, as could a weak one to a uniform strain.", "The Debye temperature is that of a Debye spectrum with the same mean frequency, and can lie far from the usual one, which rests on the sound waves.", "Wavevectors q are in the reciprocal axes of the conventional cell."], "caution": "Some of these results are doubtful; see the notes after them.", "values": {"has_imaginary_modes": false, "highest_frequency_cm-1": 247, "optical_frequencies_at_gamma_cm-1": [44, 44, 57, 57, 71, 72, 132, 136, 148, 148, 149, 149, 161, 161, 170, 207, 207, 221, 240, 240, 247], "frequencies_at_zone_boundary_cm-1": {"q = (1/2, 1/2, 0)": [34, 34, 38, 38, 46, 46, 66, 66, 113, 113, 138, 138, 153, 153, 158, 158, 165, 165, 214, 214, 225, 225, 244, 244], "q = (1/2, 0, 1/2)": [39, 47, 49, 54, 55, 58, 67, 72, 96, 99, 120, 133, 147, 156, 156, 158, 165, 182, 209, 216, 228, 236, 238, 244], "q = (0, 0, 1)": [40, 40, 43, 43, 48, 48, 48, 48, 93, 93, 154, 154, 156, 156, 157, 157, 166, 166, 209, 209, 233, 233, 242, 242]}, "dispersion_cm-1": {"(ζ, 0, 0)": {"ζ = 0": [0, 0, 0, 44, 44, 57, 57, 71, 72, 132, 136, 148, 148, 149, 149, 161, 161, 170, 207, 207, 221, 240, 240, 247], "ζ = 1/4*": [26, 30, 47, 49, 52, 52, 58, 71, 71, 124, 127, 146, 148, 150, 156, 161, 166, 169, 208, 211, 222, 239, 239, 247], "ζ = 1/2*": [43, 47, 47, 47, 53, 65, 66, 71, 91, 110, 111, 142, 145, 152, 159, 159, 165, 180, 209, 220, 223, 237, 238, 244], "ζ = 3/4*": [44, 45, 46, 49, 50, 53, 54, 57, 97, 97, 130, 148, 151, 156, 158, 161, 164, 176, 209, 216, 229, 234, 240, 242], "ζ = 1": [40, 40, 43, 43, 48, 48, 48, 48, 93, 93, 154, 154, 156, 156, 157, 157, 166, 166, 209, 209, 233, 233, 242, 242]}, "(ζ, ζ, 0)": {"ζ = 0": [0, 0, 0, 44, 44, 57, 57, 71, 72, 132, 136, 148, 148, 149, 149, 161, 161, 170, 207, 207, 221, 240, 240, 247], "ζ = 1/8*": [17, 19, 36, 44, 53, 55, 55, 71, 71, 129, 131, 147, 149, 151, 154, 162, 164, 167, 208, 209, 222, 239, 240, 247], "ζ = 1/4*": [30, 37, 45, 46, 50, 64, 65, 67, 69, 125, 129, 144, 149, 151, 157, 162, 163, 168, 210, 213, 222, 236, 241, 246], "ζ = 3/8*": [38, 40, 41, 43, 49, 50, 57, 70, 94, 124, 134, 140, 150, 154, 158, 159, 163, 169, 212, 217, 220, 231, 243, 245], "ζ = 1/2": [34, 34, 38, 38, 46, 46, 66, 66, 113, 113, 138, 138, 153, 153, 158, 158, 165, 165, 214, 214, 225, 225, 244, 244]}, "(0, 0, ζ)": {"ζ = 0": [0, 0, 0, 44, 44, 57, 57, 71, 72, 132, 136, 148, 148, 149, 149, 161, 161, 170, 207, 207, 221, 240, 240, 247], "ζ = 1/4*": [13, 13, 25, 45, 45, 56, 56, 67, 68, 133, 140, 146, 150, 150, 150, 161, 161, 170, 207, 207, 224, 239, 239, 247], "ζ = 1/2*": [25, 25, 45, 45, 49, 52, 52, 58, 60, 126, 147, 148, 152, 152, 155, 160, 160, 169, 208, 208, 230, 237, 237, 247], "ζ = 3/4*": [35, 35, 44, 44, 49, 49, 50, 52, 72, 112, 152, 152, 154, 154, 158, 158, 161, 168, 209, 209, 234, 234, 237, 246], "ζ = 1": [40, 40, 43, 43, 48, 48, 48, 48, 93, 93, 154, 154, 156, 156, 157, 157, 166, 166, 209, 209, 233, 233, 242, 242]}}, "density_of_states": {"bin_width_cm-1": 20, "percent_of_modes": [0, 6, 21, 8, 2, 4, 8, 16, 10, 0, 8, 11, 6]}, "mean_frequency_cm-1": 133, "mean_frequency_by_element_cm-1": {"In": 111, "Ge": 176, "Se": 135}, "debye_temperature_of_the_mean_frequency_K": 256, "widest_gap_cm-1": 25, "branch_groups": [{"branches": 18, "range_cm-1": [0, 182], "kinetic_energy_percent": {"In": 56, "Se": 33, "Ge": 11}}, {"branches": 6, "range_cm-1": [207, 247], "kinetic_energy_percent": {"Ge": 68, "In": 31}}], "zero_point_energy_meV_per_atom": 24.8, "vibrational_free_energy_meV_per_atom": {"50 K": 23, "100 K": 17, "200 K": -9, "298 K": -46, "600 K": -204, "1000 K": -473}, "vibrational_entropy_J_per_K_mol_atoms": {"50 K": 7.4, "100 K": 17.3, "200 K": 31.7, "298 K": 41.0, "600 K": 58.0, "1000 K": 70.7}, "isochoric_heat_capacity_J_per_K_mol_atoms": {"50 K": 10.5, "100 K": 18.0, "200 K": 22.7, "298 K": 23.9, "600 K": 24.7, "1000 K": 24.8}, "isochoric_specific_heat_at_298_K_J_per_g_K": 0.251, "mean_on_site_force_constant_N_per_m": {"In": 114, "Ge": 159, "Se": 93}, "rms_displacement_along_one_axis_at_298_K_Å": {"In": 0.125, "Ge": 0.119, "Se": 0.111}, "rms_displacement_along_one_axis_at_0_K_Å": {"In": 0.044, "Ge": 0.045, "Se": 0.045}, "rms_displacement_by_axis_at_298_K_Å": {"In": {"c": 0.125, "perpendicular to c": 0.125}, "Ge": {"c": 0.117, "perpendicular to c": 0.12}, "Se": {"c": 0.111, "perpendicular to c": 0.11}}}, "structure": {"cell": {"a": 6.122, "c": 12.458}, "sites": [["In", "8d", 0.2283, 0.25, 0.125], ["Ge", "4a", 0, 0, 0], ["Se", "4b", 0, 0, 0.5]], "relaxed_in": "r²SCAN+rVV10", "starting_structure": "a calculated one from the Alexandria database"}, "ground_state": {"method": "r²SCAN+rVV10", "program": "dft", "energy_above_hull_meV_per_atom": 15, "magnetic_order": "none"}, "notes_on_the_results": {"notes": ["For the interpolation, each force constant is shared among its pair's periodic images, with weights that fall as the seventh power of their distance, and the shares are then adjusted to meet Born and Huang's conditions of rotational invariance and zero stress. That leaves the modes at the superlattice's own wavevectors as they were calculated.", "With so small a gap the electrons are smeared by 0.15 eV, as a metal's are, which can put some of them across it.", "The zone's boundary is listed only where a wave doubles the cell. The softest mode there has 66% of its kinetic energy on In, 18% on Se and 16% on Ge, and moves the atoms mostly perpendicular to c. In moves furthest.", "The dispersion's lines are in the reciprocal axes of the conventional cell, and run from Γ up to the wave that doubles the primitive cell. A point with * is interpolated, which is least sure for the lowest branches, and can make a real mode imaginary, or an imaginary one real. Without the LO–TO splitting, its longitudinal modes may be too low at ζ = 0, and any interpolated point is less sure.", "The remaining notes are on the crystal's structure and ground state.", "In r²SCAN+rVV10, a gap as narrow as this crystal's is often half the real one, or less."]}, "run_times": {"this_property": ["r²SCAN+rVV10 single point (8 atoms, 8×8×8 k-mesh): 43 s on 4 vCPUs (AMD EPYC).", "r²SCAN+rVV10 single point, 30 runs: from 32 s (8 atoms, 8×8×8 k-mesh) to 2.1 min (16 atoms, 256 k-points) on 16 vCPUs, summing to 31 min.", "phonopy, phonon spectrum and thermal properties from given force constants (8 atoms): 1 s on 4 vCPUs (Intel Xeon).", "phonopy, phonon spectrum and thermal properties from given force constants (8 atoms): 1 s on 1 vCPU (Intel Xeon).", "phonopy, phonon density of states from given force constants (8 atoms): 1 s on 1 vCPU (Intel Xeon).", "phonopy, phonon dispersion from given force constants (8 atoms): 1 s on 1 vCPU (Intel Xeon).", "Together these used 8.4 vCPU-hours."]}}